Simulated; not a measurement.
{"formula": "La2FeRhSi2", "space_group": "P-4m2", "property": "magnetic moments under pressure", "method": {"name": "r²SCAN, from cells of slightly less and more volume with the shape and atoms relaxed, at 0 K", "program": "dft", "known_error": "In our tests of r²SCAN on three strongly magnetic metals, the net moment's fall with pressure was within 12% of the measured one in two of them, but three times too small in YFe₂, and in 29 crystals whose d ln m/d ln V was 1 or more, another meta-GGA found no magnetic order in half, and typically differed by a factor of two in the rest."}, "notes": ["The remaining notes are on the crystal's structure and ground state.", "r²SCAN puts the magnetic metals Cr, Fe and Co too low in energy beside many of their compounds, so one that has been made can seem unstable, most of all where that element is among its competing phases.", "r²SCAN can give a metal moments that are too large, or that the real one lacks, and can choose the wrong order."], "caution": "Some of these results are doubtful; see the notes after them.", "structure": {"cell": {"a": 4.243, "c": 7.01}, "sites": [["La", "2g", 0, 0.5, 0.3178], ["Fe", "1a", 0, 0, 0], ["Rh", "1b", 0.5, 0.5, 0], ["Si", "2g", 0, 0.5, 0.8296]], "relaxed_in": "r²SCAN", "starting_structure": "a calculated one, made by putting other elements into a structure from the Materials Project or the Crystallography Open Database and relaxing it with the learned potential PET-OMat"}, "values": {"log_moment_slope_with_log_volume": 0.69, "hydrostatic_bulk_modulus_GPa": 64.3}, "ground_state": {"method": "r²SCAN", "program": "dft", "energy_above_hull_meV_per_atom": 74, "magnetic_order": "antiferromagnetic"}, "notes_on_the_results": {"notes": ["With 2% less and more volume (steps of 0.02 in ln V), and the shape and atoms relaxed, in the same magnetic order, the pressure changes by +1.39 and −1.18 GPa, which is a bulk modulus of 64.3 GPa. Each 1% of volume changes a by 0.20% and c by 0.59%.", "The integral of the spin density's size, which is 0.53 μB per atom, changes by −1.53% when squeezed and by +1.24% when stretched, so d ln m/d ln V is 0.69.", "Its elastic constants didn't settle whether the structure is mechanically stable, and these results are for it with its symmetry kept."]}, "run_times": {"this_property": ["r²SCAN relaxation in a fixed cell, 7 runs (12 atoms, 320 k-points, spin-polarised): from 29 s (1 step) to 75 s (4 steps) on 16 vCPUs (AMD EPYC), summing to 5.5 min."]}}